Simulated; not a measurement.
{"formula": "Ba2Zn4Ga", "space_group": "P2_1/m", "property": "Bader charges", "method": {"name": "r²SCAN, with Bader's analysis of the density", "program": "our DFT code", "known_error": "In our tests on over 100 crystals, our DFT code's and VASP's mean charges of an element differed by 0.01 e in the median, and by about 0.3 e at most, in perchlorates, where our DFT code's match a calculation with all the electrons."}, "notes": ["Sites are numbered by element in the order of the structure's list, and are given only where an element's atoms differ by 0.05 e or more.", "A Bader charge is not an oxidation state: in a salt it's usually smaller, and in an alloy it also counts how the atoms share the space.", "Our own script averages the atoms' charges, and gives any maximum of the density on a bond between two like atoms of a non-metal or metalloid to those atoms.", "Electrons between the atoms, as in an electride, count as an atom's unless the density has a maximum there."], "caution": "The crystal's structure or ground state is in some doubt; see the notes after the results.", "structure": {"cell": {"a": 6.731, "b": 6.288, "c": 8.535, "beta": 97.81}, "sites": [["Ba", "2e", 0.0971, 0.25, 0.4093], ["Ba", "2e", 0.7887, 0.25, 0.9713], ["Zn", "2e", 0.3504, 0.25, 0.0944], ["Zn", "2e", 0.6298, 0.25, 0.572], ["Zn", "4f", 0.4303, 0.5421, 0.6914], ["Ga", "2e", 0.227, 0.25, 0.8021]], "relaxed_in": "r²SCAN", "starting_structure": "a calculated one from the Alexandria database"}, "values": {"mean_charges_e": {"Ba": 1.15, "Zn": -0.4, "Ga": -0.72}, "charges_of_unlike_sites_e": {"Zn1": -0.5, "Zn2": -0.44, "Zn3": -0.32}, "mean_basin_volumes_Å3": {"Ba": 29.7, "Zn": 22.4, "Ga": 30.0}}, "ground_state": {"method": "r²SCAN", "program": "our DFT code", "energy_above_hull_meV_per_atom": 62, "magnetic_order": "none"}, "notes_on_the_results": {"notes": ["The remaining notes are on the crystal's structure and ground state.", "The crystal's relaxation moved far from the starting structure."]}, "run_times": {"this_property": ["Our DFT code, r²SCAN single point with Bader charges (14 atoms, 240 k-points): 19 s on 16 vCPUs (AMD EPYC)."]}}